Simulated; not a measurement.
{"formula": "MnWO4", "space_group": "P2/c", "property": "an error bar on a formation energy", "method": {"name": "BEEF-vdW's ensemble, starting from the crystal as relaxed in r²SCAN+U (U = 1.7 eV on Mn and 3 eV on W)", "program": "VASP 6.6.1", "settings": {"compare": "elements"}, "run_in": "BEEF-vdW", "as_run": ["Energies in BEEF-vdW, by VASP. Each spread is one standard deviation over its ensemble of functionals, with the structures and densities held.", "The crystal was relaxed again in BEEF-vdW, from its ground state's magnetic order, and its volume grew by 2.9%."], "by_quantity": ["formation energy: BEEF-vdW, with its ensemble's spread"], "in_general": "The crystal, its elements and competing phases are relaxed in BEEF-vdW, which has an ensemble of variants (Wellendorff et al., 2012). All variants are GGAs with the same dispersion, so their spread misses shared errors. Of our 124 nonmagnetic compounds, 65% had a measured enthalpy within one spread. BEEF-vdW's formation enthalpies averaged 0.18 eV per atom too shallow for insulators, 0.12 for carbides, nitrides and borides, and about right for intermetallics. VASP gives the energies, their parts, forces and stresses, and ASE makes the ensemble's members from the parts. Our own scripts step the structures to their minima, take differences between phases, and work out the members' spread and shares."}, "notes": ["Energies in BEEF-vdW, by VASP. Each spread is one standard deviation over its ensemble of functionals, with the structures and densities held.", "It wasn't set against any competing phase.", "All the ensemble's functionals are GGAs, so its spread leaves out what a U or exact exchange would do to d or f electrons with moments. Our 124 test compounds had no moments."], "values": {"formation_energy_in_BEEF-vdW_in_eV_per_atom": -2.044, "spread_of_the_formation_energy_over_BEEF-vdW's_ensemble_in_eV_per_atom": 0.275}, "structure": {"cell": {"a": 4.824, "b": 5.771, "c": 5, "beta": 91.1}, "sites": [["Mn", "2e", 0, 0.1816, 0.25], ["W", "2f", 0.5, 0.6799, 0.25], ["O", "4g", 0.2483, 0.1263, 0.6048], ["O", "4g", 0.2898, 0.3969, 0.0578]], "relaxed_in": "r²SCAN+U (U = 1.7 eV on Mn and 3 eV on W)", "starting_structure": "a measured one from the Crystallography Open Database"}, "notes_on_the_results": {"notes": ["The crystal was relaxed again in BEEF-vdW, from its ground state's magnetic order, and its volume grew by 2.9%.", "Formation energy: −2.044 eV per atom, with a spread of 0.275, from α-Mn (space group I-43m, taken as ferrimagnetic, unlike the real metal), bcc W (space group Im-3m) and O₂ molecules.", "BEEF-vdW is run without the Hubbard U that the ground state had on Mn and W, so a partly filled shell's gap may shrink or close."], "on_the_method": {"uncertainty_of_the_calculation": {"formation energy": "0.27 eV per atom"}}}, "run_times": {"this_calculation": ["VASP, BEEF-vdW single point, 2 runs (24 atoms, spin-polarised): 2.0 min (18 k-points, light settings) and 7.1 min (72 k-points) on 32 vCPUs (AMD EPYC).", "The learned potential PET-OMat, finite-difference Hessian to precondition DFT's relaxation (24 atoms): 10 s on 4 vCPUs (AMD EPYC).", "VASP, BEEF-vdW relaxation (24 atoms, 18 k-points, spin-polarised, 4 steps): 8.3 min on 32 vCPUs (AMD EPYC).", "VASP, BEEF-vdW single point with its error ensemble, 2 runs (spin-polarised): 8.1 min (24 atoms, 72 k-points) and 30 min (29 atoms, 6×6×6 k-mesh) on 32 vCPUs (AMD EPYC).", "VASP, BEEF-vdW single point with its error ensemble, 2 runs: 21 s (1 atom, 19×19×19 k-mesh) and 4.4 min (2 atoms, 1 k-point, spin-polarised) on 16 vCPUs (AMD EPYC).", "Together these used 31 vCPU-hours."]}}